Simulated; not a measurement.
{"title": "Diffusion of K through Nb₂N, by Nb vacancies", "series": ["Guests in Nb₂N, on the Nb site", "K in conducting nitrides, on a metal's site"], "method": "Plane-wave PAW DFT in our DFT code, in a neutral periodic cell of the ideal crystal, of fixed size, at 0 K, with no zero-point energy or spin–orbit coupling. The learned potential PET-OMat-S 1.0 proposed starting structures, and gives none of the values. r²SCAN relaxed them with quicker settings: a 2×2×2 k-mesh, a smearing of 0.2 eV, coarser grids, larger cores for a host's late metals, and plane waves that fade out around 390 eV. r²SCAN's energies are single points at those structures, on a 6×6×6 mesh (interpolated from a coarser one) with that cutoff at 510 eV and a search for lower electronic and magnetic states, and are extrapolated from a smearing of 0.1 eV to none. PBEsol, RPBE and optB86b-vdW gave single points on the coarse mesh, with spin only where r²SCAN has moments and with those structures stretched to each one's own lattice, and take r²SCAN's correction for the mesh.", "search": "The potential found 25 forms and tried 110 paths between them. r²SCAN then made 20 relaxations, screened the saddles that could matter by single points, and made 13 climbing-image elastic bands, from bent starts. No saddle's vibrations were calculated. The search allows one vacancy, within 5.5 Å of the guest, and at most one host atom on a wrong site, so it leaves out clusters of vacancies. This is diffusion through the perfect lattice, while in a real film grain boundaries are often much faster.", "definitions": "The migration barrier is the highest saddle of the lowest path found on which the guest can travel without end, over the defect's lowest form. The pair has to travel as a whole, so the vacancy must also get round the guest, or leave it and come back. A binding energy is positive where the two attract. The activation energies are the highest saddle over the lone guest on its site, with and without the cost of making the vacancy, and hold at low temperature while few guests are paired. But where a vacancy costs less than the binding energy, most guests on these sites are paired in equilibrium, so the one with equilibrium vacancies counts from the pair, and equals the migration barrier. Clusters aren't allowed for. A guest that prefers another sort of site has to pay that difference too. A removed host atom goes to a reservoir at either of two limits. Each is where the host meets that pure element (body-centred cubic Nb; N₂ gas) or, if that comes first, where the other element's vacancies cost nothing. Each method has its own limits, which are named as in r²SCAN. These are outer bounds, which ignore antisites, the host's other compounds and any that the guest would form. A relaxation volume is by how much the defect would swell the crystal at a fixed shape (which the bulk modulus also assumes), and directions are on the conventional cell's three axes.", "known_errors": "Against measurements, the main method's activation energies with equilibrium vacancies, taken at a pure element's chemical potential or midway between the two and not at these records' narrower limits, were 51% off on average (2.25 eV, and at worst 101% too high, for Mo in MoSi₂) for 10 cases in TiC, ZrC, NbC, NiAl, MoSi₂, TiSi₂, CoSi₂ and TiN, and 9 were too high. That misses our mark for the values. The other functionals erred alike. The cell's size and the search's limits explain a part. The rest, which wasn't tested, is probably that real samples are off stoichiometry, and diffuse by clusters of defects or along boundaries. So diffusion in a real film may be many decades faster. The barrier wasn't checked apart from the other terms. In tests, a final mesh 1.6 times as dense moved 9 barriers by 0.01 eV on average (0.4% of their size, and 0.03 eV at most), and 21 vacancies' formation energies by 0.03 eV on average (1.4% of their size, and 0.13 eV at most). Cells of twice the size moved 14 barriers by 0.09 eV on average (3.0% of their size, and 0.39 eV at most), and 12 vacancies' formation energies by 0.07 eV on average (2.3% of their size, and 0.29 eV at most). VASP in our DFT code's place moved 7 barriers by 0.01 eV on average (0.3% of their size, and 0.02 eV at most), and 4 vacancies' formation energies by 0.01 eV on average (0.3% of their size, and 0.02 eV at most). The search can miss a lower path or form. Of 53 routes that a test searched again, twice as hard and with other potentials, 4 ended with a saddle or a resting form over 0.1 eV lower, and 2 with one that much higher, by up to 23% of the barrier. Binding energies are less sure in proportion. The denser mesh moved 7 of them by 0.03 eV on average (9% of their size, and 0.06 eV at most), and the larger cells moved 10 by 0.04 eV (10%, and 0.14 eV at most).", "host": {"name": "Nb₂N", "structure": "ε-Fe₂N type, a hexagonal metal with half its octahedral holes filled", "space_group": "P-31m (162)", "r²SCAN lattice constants, Å": [5.304, 5.304, 4.977], "r²SCAN bulk modulus, GPa": 270, "supercell": "108 sites, at least 11.72 Å from their images", "formation energy, eV per atom": {"r²SCAN": -1.05, "PBEsol": -1.07, "RPBE": -0.81, "optB86b-vdW": -1.05}, "r²SCAN mean Bader charges, e": {"Nb": 0.89, "N": -1.78}, "r²SCAN chemical potentials, in eV from the pure elements'": {"Nb-rich": {"Nb": 0.0, "N": -3.15}, "N-rich": {"Nb": -1.58, "N": 0.0}}}, "values": {"migration barrier, eV": {"r²SCAN": 4.61, "PBEsol": 4.59, "RPBE": 4.34, "optB86b-vdW": 4.49}, "vacancy's formation energy, eV": {"against pure Nb": {"r²SCAN": 2.93, "PBEsol": 3.18, "RPBE": 2.66, "optB86b-vdW": 3.1}, "Nb-rich": {"r²SCAN": 2.93, "PBEsol": 3.18, "RPBE": 2.66, "optB86b-vdW": 3.1}, "N-rich": {"r²SCAN": 1.35, "PBEsol": 1.58, "RPBE": 1.44, "optB86b-vdW": 1.52}}, "activation energy with equilibrium vacancies, eV": {"Nb-rich": {"r²SCAN": 5.88, "PBEsol": 6.18, "RPBE": 5.45, "optB86b-vdW": 6.0}, "N-rich": {"r²SCAN": 4.61, "PBEsol": 4.59, "RPBE": 4.34, "optB86b-vdW": 4.49}}, "binding energy of the lowest pair, eV": {"r²SCAN": 1.66, "PBEsol": 1.59, "RPBE": 1.55, "optB86b-vdW": 1.58}, "activation energy at a fixed concentration of vacancies, eV": {"r²SCAN": 2.95, "PBEsol": 3.0, "RPBE": 2.79, "optB86b-vdW": 2.91}, "r²SCAN binding energy of a pair 5.29 Å apart, partly with the quicker settings, eV": 0.01, "the path's highest hop that moves the guest": {"in which": "an atom of Nb moves 2.89 Å and the guest moves 1.36 Å", "its top over the lowest pair, eV": {"r²SCAN": 3.96, "PBEsol": 4.0, "RPBE": 3.79, "optB86b-vdW": 3.9}}, "directions": "That barrier is for travel within the (0 0 1) plane or any equivalent. A vacancy that goes further than 5.5 Å from the guest wasn't tried, and might open more directions at that barrier.", "migration barrier in all three dimensions (an upper bound), eV": {"r²SCAN": 4.84, "PBEsol": 4.8, "RPBE": 4.57, "optB86b-vdW": 4.68}, "agreement": "r²SCAN, PBEsol, RPBE and optB86b-vdW put the migration barrier from 4.34 to 4.61 eV, a spread of 6% of r²SCAN's value."}, "rates": {"about": "Each is log₁₀ of a rate in s⁻¹, as ν exp(−E/kT) with that functional's energy. ν is 4.3 THz, the frequency in a sine-shaped well of the limiting hop's r²SCAN height, length and mass. That leaves out the entropy and the number of equivalent hops, which can add two or more decades, and an error of 0.1 eV is 0.75 decades at 400 °C.", "one pair's passages over the highest saddle": {"100 °C": {"r²SCAN": -49.7, "PBEsol": -49.3, "RPBE": -46.0, "optB86b-vdW": -48.0}, "400 °C": {"r²SCAN": -21.9, "PBEsol": -21.7, "RPBE": -19.9, "optB86b-vdW": -21.0}, "800 °C": {"r²SCAN": -9.0, "PBEsol": -8.9, "RPBE": -7.8, "optB86b-vdW": -8.4}}}, "the lowest form, in r²SCAN": {"form": "The guest lies off the sites, 1.52 Å from the nearest. Empty sites: Nb (1.5 Å from the guest), Nb (1.5 Å from the guest).", "guest's nearest atoms' distances, Å": {"N": [2.67, 2.67, 2.9, 2.9, 2.9, 2.9], "Nb": [2.77, 2.77, 2.77, 2.77, 3.43, 3.43, 3.43, 3.43]}, "guest's Bader charge, e": 0.61, "guest's Bader volume, Å³": 14.3, "guest's moment, μB": 0.0, "relaxation volume, Å³": -0.2, "atoms around the guest (x y z from it, Å)": "N -1.33 2.31 0.10; N 1.33 -2.31 -0.09; Nb 2.31 -0.81 -1.29; Nb -0.46 -2.41 -1.29; Nb 0.45 2.41 1.30; Nb -2.31 0.81 1.30; N 1.36 0.75 -2.44; N -1.33 -0.80 -2.44; N 1.33 0.80 2.45; N -1.36 -0.75 2.45; Nb 2.25 2.26 -1.25; Nb 3.08 0.81 1.26; Nb -3.08 -0.82 -1.25; Nb -2.25 -2.26 1.26"}, "the highest saddle, in r²SCAN": {"on a hop in which": "an atom of Nb moves 2.98 Å", "that atom's nearest atoms' distances, Å": {"N": [2.04, 2.21, 2.33], "Nb": [2.64]}, "guest's nearest atoms' distances, Å": {"N": [2.35, 2.37, 2.49], "Nb": [2.98, 2.98, 3.05]}, "guest's Bader charge, e": 0.55, "guest's Bader volume, Å³": 13.6, "guest's moment, μB": 0.0, "relaxation volume, Å³": 7.0, "atoms around the guest (x y z from it, Å)": "N -1.18 1.57 1.29; N 1.82 -0.13 -1.50; N -1.19 -1.71 -1.36; Nb 2.36 -1.81 -0.10; Nb 0.55 1.45 2.55; Nb 0.76 1.38 -2.61; Nb -0.27 3.06 -0.03; Nb 0.64 -1.68 -2.52; Nb -2.03 -0.10 2.40; Nb 0.64 -1.72 2.56; Nb -0.33 -3.20 -0.07; Nb -2.92 1.44 -0.01; Nb -2.00 -0.16 -2.58; Nb -2.92 -1.66 -0.09"}, "path": {"about": "Energies here are r²SCAN's with the quicker settings, over form A, which is the lowest with the final ones. These hops can be repeated without end, and each round advances the guest by 2.65 Å along [1 0 0] on average.", "forms": {"A": {"energy, eV": 0.0, "form": "The guest lies off the sites, 1.52 Å from the nearest. Empty sites: Nb (1.5 Å from the guest), Nb (1.5 Å from the guest)."}, "B": {"energy, eV": 1.66, "form": "The guest is on a site of Nb, 0.16 Å from its centre. Empty site: Nb (5.2 Å from the guest)."}, "C": {"energy, eV": 1.34, "form": "The guest is on a site of Nb, 0.46 Å from its centre. Empty site: Nb (2.7 Å from the guest)."}, "D": {"energy, eV": 1.66, "form": "The guest is on a site of Nb, 0.14 Å from its centre. Empty site: Nb (5.2 Å from the guest)."}, "E": {"energy, eV": 1.38, "form": "The guest is on a site of Nb, 0.26 Å from its centre. Empty site: Nb (2.8 Å from the guest)."}}, "hops": [{"from": "A", "to": "B", "in which": "an atom of Nb moves 2.89 Å and the guest moves 1.36 Å", "top, eV": 3.91}, {"from": "B", "to": "C", "in which": "an atom of Nb moves 2.86 Å", "top, eV": 4.09}, {"from": "C", "to": "D", "in which": "an atom of Nb moves 2.91 Å", "top, eV": 4.35}, {"from": "D", "to": "E", "in which": "an atom of Nb moves 2.98 Å", "top, eV": 4.56}, {"from": "E", "to": "C", "in which": "the guest moves 2.42 Å", "top, eV": 1.95}, {"from": "C", "to": "B", "in which": "an atom of Nb moves 2.86 Å", "top, eV": 4.09}, {"from": "B", "to": "A", "in which": "an atom of Nb moves 2.89 Å and the guest moves 1.36 Å", "top, eV": 3.91}]}, "run_times": ["r²SCAN relaxation of the perfect supercell, in our DFT code (108 atoms): 61 s on 16 vCPUs (AMD EPYC).", "r²SCAN single points at the full cutoff, on the fine mesh with a search for lower electronic states, and on the coarse mesh, in our DFT code, 2 runs (107 to 108 atoms): 606 to 679 s each on 16 vCPUs (AMD EPYC).", "single points in PBEsol, RPBE, optB86b-vdW, in our DFT code, 2 runs (107 to 108 atoms): 134 to 146 s each on 8 vCPUs (AMD EPYC).", "relaxations of a reference crystal or molecule in each functional, in our DFT code, 8 runs (1 to 9 atoms): 7 to 87 s each on 8 vCPUs (AMD EPYC).", "a search for forms and paths with the learned potential PET-OMat-S 1.0, which only proposes structures (107 atoms): 609 s on 8 vCPUs (Intel Xeon).", "a stretch of the search for the lowest path, which is many r²SCAN relaxations and elastic bands, in our DFT code (107 atoms): 358 s on one H100.", "r²SCAN single points at the full cutoff, on the fine mesh with a search for lower electronic states, and on the coarse mesh, in our DFT code, 7 runs (107 to 108 atoms): 32 to 52 s each on one H100.", "single points in PBEsol, RPBE, optB86b-vdW, in our DFT code, 2 runs (107 to 108 atoms): 12 to 32 s each on one H100.", "a search for single sites' forms with the learned potential PET-OMat-S 1.0, which only proposes structures, 2 runs (107 to 108 atoms): 55 to 229 s each on 4 vCPUs (AMD EPYC, Intel Xeon).", "r²SCAN relaxations of one site, in our DFT code, 2 runs (107 to 108 atoms): 109 to 442 s each on 8 vCPUs (AMD EPYC, AMD EPYC 9755)."]}